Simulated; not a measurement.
{"formula": "NaCaP3O9", "space_group": "P-1", "property": "dielectric response", "method": {"name": "r²SCAN perturbation theory, at 0 K", "program": "dft", "known_error": "In our tests against measurements, in r²SCAN, electronic permittivities of main-group and closed-shell compounds were typically 4% too high (65 crystals), and static ones under 20 were 4% off (85, mostly measured at room temperature)."}, "notes": ["The indices and the reflectance, at normal incidence, hold well below the gap and above the vibrations, and the polarisability is by Clausius and Mossotti's relation. A single permittivity is a mean over directions, and the single index and the reflectance follow from the mean electronic permittivity. The principal indices are listed lowest first, and the birefringence is their spread.", "Tensors have x along a and y in the plane of a and b, and a Born tensor is that of the atom at its site's listed position, with a row for each direction of the field. An element's sites are numbered in the structure's order.", "The listed frequencies are harmonic, at Γ and transverse, with each degenerate set given once. Stability away from Γ wasn't calculated.", "The remaining notes are on the crystal's structure and ground state.", "The gap in r²SCAN is typically 20 to 30% too narrow, by our tests."], "structure": {"cell": {"a": 6.734, "b": 6.943, "c": 7.633, "alpha": 83.57, "beta": 81.29, "gamma": 82.87}, "sites": [["Na", "2i", 0.0353, 0.1257, 0.1595], ["Ca", "2i", 0.4869, 0.7741, 0.863], ["P", "2i", 0.1157, 0.6147, 0.2198], ["P", "2i", 0.3106, 0.8351, 0.4477], ["P", "2i", 0.3329, 0.298, 0.7762], ["O", "2i", 0.1222, 0.3646, 0.7111], ["O", "2i", 0.1598, 0.7677, 0.0689], ["O", "2i", 0.1805, 0.4061, 0.1968], ["O", "2i", 0.191, 0.669, 0.3958], ["O", "2i", 0.2622, 0.8432, 0.6436], ["O", "2i", 0.2855, 0.0154, 0.3247], ["O", "2i", 0.328, 0.1167, 0.9043], ["O", "2i", 0.4191, 0.4573, 0.8448], ["O", "2i", 0.4569, 0.2563, 0.5859]], "relaxed_in": "r²SCAN", "starting_structure": "a calculated one from the Materials Project"}, "values": {"static_permittivity": 6.11, "electronic_permittivity": 2.49, "ionic_permittivity": 3.61, "refractive_index": 1.58, "principal_refractive_indices": [1.564, 1.578, 1.593], "birefringence": 0.029, "reflectance_below_the_gap": 0.05, "electronic_polarisability_Å3_per_formula_unit": 13.8, "static_permittivity_tensor": [[6.4, -0.11, 0], [-0.11, 6.08, 0.36], [0, 0.36, 5.84]], "electronic_permittivity_tensor": [[2.53, 0.01, 0.02], [0.01, 2.48, 0.03], [0.02, 0.03, 2.47]], "born_charges_e": [{"site": "Na", "mean": 1.14, "tensor": [[1.14, -0.02, -0.02], [-0.02, 1.17, -0.04], [-0.05, -0.02, 1.12]]}, {"site": "Ca", "mean": 2.52, "tensor": [[2.3, 0.04, 0.07], [0.02, 2.72, -0.11], [0.16, -0.14, 2.54]]}, {"site": "P1", "mean": 3.58, "tensor": [[4.34, -0.02, 0], [0.03, 3.24, 0.48], [0.14, 0.03, 3.15]]}, {"site": "P2", "mean": 3.39, "tensor": [[3.4, 0.38, 0.12], [0.08, 3.29, -0.01], [-0.09, 0.61, 3.48]]}, {"site": "P3", "mean": 3.49, "tensor": [[4.08, -0.28, 0.01], [-0.02, 3.19, 0.2], [-0.06, 0.08, 3.2]]}, {"site": "O1", "mean": -1.84, "tensor": [[-3.66, 0.56, 0.03], [0.46, -0.95, 0.05], [0.04, 0.07, -0.9]]}, {"site": "O2", "mean": -1.47, "tensor": [[-1.41, -0.1, 0.22], [-0.05, -1.34, 0.21], [0.18, 0.42, -1.66]]}, {"site": "O3", "mean": -1.48, "tensor": [[-1.38, 0.28, 0.06], [0.24, -2.03, -0.2], [0.04, -0.2, -1.04]]}, {"site": "O4", "mean": -1.71, "tensor": [[-1.82, -0.95, -0.9], [-0.75, -1.61, -0.63], [-0.69, -0.65, -1.71]]}, {"site": "O5", "mean": -1.49, "tensor": [[-1.17, -0.03, -0.1], [0.01, -1.08, -0.13], [-0.12, -0.14, -2.24]]}, {"site": "O6", "mean": -1.43, "tensor": [[-1.17, -0.06, 0], [-0.05, -1.71, 0.59], [0.04, 0.27, -1.39]]}, {"site": "O7", "mean": -1.52, "tensor": [[-1.22, 0.05, -0.08], [-0.01, -1.81, 0.28], [-0.05, 0.3, -1.54]]}, {"site": "O8", "mean": -1.53, "tensor": [[-1.45, -0.41, -0.17], [-0.44, -1.9, -0.27], [-0.19, -0.2, -1.25]]}, {"site": "O9", "mean": -1.64, "tensor": [[-1.96, 0.54, 0.74], [0.5, -1.19, -0.43], [0.66, -0.45, -1.76]]}], "infrared_active_frequencies_cm-1": [96, 117, 142, 149, 172, 182, 191, 199, 204, 216, 228, 241, 248, 286, 305, 319, 345, 379, 396, 436, 450, 467, 504, 522, 540, 552, 570, 692, 739, 773, 886, 1024, 1077, 1091, 1109, 1145, 1209, 1258, 1291], "permittivity_that_each_adds": [0.06, 0.06, 0.15, 0.21, 0.03, 0.19, 0.05, 0.33, 0.1, 0.38, 0.18, 0.38, 0.07, 0.03, 0.02, 0.0, 0.01, 0.01, 0.03, 0.01, 0.15, 0.45, 0.05, 0.04, 0.0, 0.01, 0.03, 0.03, 0.03, 0.01, 0.19, 0.12, 0.03, 0.01, 0.02, 0.04, 0.03, 0.06, 0.03], "other_optical_frequencies_cm-1": [85, 94, 114, 116, 130, 138, 147, 161, 176, 182, 192, 202, 213, 226, 243, 256, 280, 305, 321, 337, 383, 394, 429, 457, 476, 497, 532, 541, 557, 576, 712, 737, 775, 886, 1033, 1069, 1090, 1108, 1176, 1223, 1256, 1263], "highest_polar_longitudinal_frequency_cm-1": 1332}, "measured": ["Measured on CaNa(PO3)3 (phase not stated): static permittivity 8 (single crystal, at 1 kHz, fibre)."], "ground_state": {"method": "r²SCAN", "program": "dft", "energy_above_hull_meV_per_atom": 0, "magnetic_order": "none"}, "notes_on_the_results": {"notes": ["Of the 3.61 that the ions add to the mean permittivity, 0.45 comes from the vibration at 467 cm⁻¹ (kinetic energy 63% O and 36% P), 0.38 from that at 216 cm⁻¹ (41% O, 40% Ca and 12% Na) and 0.38 from that at 241 cm⁻¹ (35% Ca, 34% O and 23% Na). The lowest vibration that adds 0.1 or more is at 142 cm⁻¹ (73% O and 15% P), and adds 0.15. The polar vibrations' mean frequency, weighted by what each adds and taken over inverse squares, is 236 cm⁻¹. That leaves out those under 117 cm⁻¹, which together add only 0.06.", "The lowest optical vibration's kinetic energy is 64% O and 29% P, and the highest one's 55% O and 45% P.", "The structure's symmetry forbids piezoelectricity."]}, "run_times": {"this_property": ["r²SCAN DFPT Γ-point phonons, permittivity and Born charges with their ground state (28 atoms, 36 k-points, further k-points of its own for the field's response): 62 s on 16 vCPUs (AMD EPYC)."]}}